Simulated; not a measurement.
{"formula": "KInSe2", "space_group": "C2/c", "property": "relaxed structure and ground state", "method": {"name": "rVV10", "program": "VASP 6.6.1", "in_general": "The crystal is relaxed with density functional theory in VASP, a plane-wave PAW code, using rVV10, a nonlocal van der Waals functional, with spin. DFT starts from a learned potential's guess (PET-MAD or PET-OMat) where that lies near the starting structure, and from the starting structure too where the guess goes far. A few collinear magnetic orders are tried wherever a moment survives, and the relaxation keeps the starting symmetry unless such an order lowers it. All this is at 0 K, for perfectly ordered crystals, without zero-point energy, spin–orbit coupling or a Hubbard U. VASP gives the energies, forces and stresses, and our own optimiser moves the atoms and the cell, with the stress corrected for the finite cutoff."}, "structure": {"cell": {"a": 11.61, "b": 11.577, "c": 15.67, "beta": 99.87}, "sites": [["K", "8f", 0.0204, 0.1727, 0.3857], ["K", "8f", 0.2096, 0.4474, 0.1231], ["In", "8f", 0.1019, 0.19, 0.6515], ["In", "8f", 0.1446, 0.439, 0.8459], ["Se", "4e", 0, 0.4148, 0.25], ["Se", "4e", 0, 0.947, 0.25], ["Se", "8f", 0.024, 0.3378, 0.9526], ["Se", "8f", 0.1861, 0.044, 0.5482], ["Se", "8f", 0.2351, 0.1912, 0.2471]], "relaxed_in": "rVV10", "starting_structure": "a measured one from the Crystallography Open Database", "before_relaxation": {"space_group": "C2/c", "cell": {"a": 11.414, "b": 11.41, "c": 15.586, "beta": 100.6}, "sites": [["K", "8f", 0.0329, 0.1867, 0.3866], ["K", "8f", 0.2174, 0.4385, 0.1175], ["In", "8f", 0.1005, 0.1884, 0.656], ["In", "8f", 0.1477, 0.4368, 0.8438], ["Se", "4e", 0, 0.425, 0.25], ["Se", "4e", 0, 0.9499, 0.25], ["Se", "8f", 0.0493, 0.3126, 0.9466], ["Se", "8f", 0.2007, 0.0619, 0.5547], ["Se", "8f", 0.2372, 0.1881, 0.2497]]}}, "values": {"volume_Å3_per_atom": 32.42, "density_g_per_cm3": 3.99, "formation_energy_eV_per_atom": -0.891, "band_gap_eV": 1.19, "least_direct_gap_eV": 1.19, "magnetic_order": "none"}, "measured": ["Measured at an unlisted temperature: a = 11.414 Å, b = 11.410 Å, c = 15.586 Å and β = 100.60° (Hua Hsueh Hsueh Pao 58, 1005, 2000; COD 1526917). The relaxed volume is 4.0% larger. In the measured cell, the relaxed fractional coordinates put the farthest atom 0.43 Å from its measured place."], "notes_on_the_results": {"notes": ["Relaxed KInSe₂: space group C2/c, 32 atoms in the primitive cell, 32.42 Å³ per atom, 3.99 g/cm³", "Neighbours: K1 has 7 Se at 3.28 to 3.74 Å. K2 has 7 Se at 3.32 to 3.72 Å. In1 and In2 have 4 Se at 2.63 to 2.66 Å [InSe₄ tetrahedron, angles 102 to 120°]. Se1, Se2 and Se5 have 2 In at 2.63 to 2.66 Å (101 to 106° apart) and 4 K at 3.33 to 3.61 Å. Se3 has 2 In at 2.63 Å (101° apart) and 3 K (1 at 3.28, 1 at 3.38 and 1 at 3.72 Å). Se4 has 2 In at 2.64 Å (103° apart) and 3 K (1 at 3.28, 1 at 3.32 and 1 at 3.74 Å). The shortest K–In distance is 3.92 Å.", "DFT ends in this structure from a learned potential's guess, which lay near the starting structure.", "Formation energy: −0.891 eV per atom, from bcc K (space group Im-3m), fcc In (space group Fm-3m, not its usual form) and trigonal Se (space group P3_121).", "Magnetism: no moments survive from a start with parallel spins.", "Band gap (rVV10): 1.19 eV, direct, at Γ."]}, "run_times": {"this_calculation": ["The learned potential PET-MAD, first guess at the structure, which DFT may not use (32 atoms): 15 s on 4 vCPUs (AMD EPYC).", "VASP, rVV10 single point, 2 runs (32 atoms): 3.4 min (9 k-points, spin-polarised, light settings) and 10 min (24 k-points) on 32 vCPUs.", "The learned potential PET-OMat, finite-difference Hessian to precondition DFT's relaxation (32 atoms): 14 s on 4 vCPUs (AMD EPYC).", "VASP, rVV10 relaxation (32 atoms, 9 k-points, 11 steps): 32 min on 32 vCPUs (AMD EPYC).", "VASP, rVV10 single point with band energies (32 atoms, 12 k-points, bands at 42 k-points): 19 min on 32 vCPUs (Intel Xeon).", "Together these used 35 vCPU-hours."]}}